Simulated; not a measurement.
{"formula": "Li3BN2", "space_group": "P2_1/c", "property": "point defect", "of": {"defect": "B on N's site", "site": ["N", "4e", 0.0652, 0.5618, 0.7813]}, "method": {"name": "HSE06 supercell at one k-point, with the atoms held where r²SCAN left them after a search in PBEsol, and corrected for its size", "program": "VASP 6.6.1, with our DFT code for the band gap and the permittivities, and pydefect 0.10.1 for the correction", "known_error": "This sort of defect wasn't checked systematically, but donors' levels deeper than 0.1 eV were 0.3 eV from measured ones on average, and anion vacancies' 0.5 eV; it binds localised holes less deeply than our study in r²SCAN, by up to 2 eV in the widest gaps."}, "notes": ["VASP then ran HSE06 on six of the defect's structures and on the perfect cell, with the atoms held. Those are the states that were stable in r²SCAN or might become so, and the hybrid hasn't tested any other charge. The valence-band top is the perfect cell's highest level, moved by r²SCAN's step from its k-point to the true top, and the gap of 4.7 eV is HSE06's by our DFT code.", "Each charge's spin was chosen at a k-point that splits degenerate levels, and in PBEsol unless another came close there, so a higher one may be the true one. Only the nearest neighbours are listed, so longer bonds may be left out.", "The remaining notes are on the crystal's structure and ground state.", "The gap in r²SCAN is typically 20 to 30% too narrow, by our tests."], "caution": "Some of these results are doubtful; see the notes after them.", "values": {"host_band_gap_eV": 4.7, "stable_charges": [1, 0, -1, -2], "transition_levels": [{"charges": "+1/0", "above_valence_band_eV": 0.9, "below_conduction_band_eV": 3.8}, {"charges": "0/-1", "above_valence_band_eV": 2.58, "below_conduction_band_eV": 2.12}, {"charges": "-1/-2", "above_valence_band_eV": 3.36, "below_conduction_band_eV": 1.34}]}, "structure": {"cell": {"a": 5.105, "b": 7.039, "c": 6.722, "beta": 112.85}, "sites": [["Li", "4e", 0.2428, 0.2078, 0.3136], ["Li", "4e", 0.2487, 0.5126, 0.1247], ["Li", "4e", 0.2503, 0.5167, 0.5012], ["B", "4e", 0.2851, 0.6803, 0.8239], ["N", "4e", 0.0652, 0.5618, 0.7813], ["N", "4e", 0.4938, 0.2032, 0.1338]], "relaxed_in": "r²SCAN", "starting_structure": "a calculated one from the Materials Project"}, "ground_state": {"method": "r²SCAN", "program": "our DFT code", "energy_above_hull_meV_per_atom": 0, "magnetic_order": "none"}, "notes_on_the_results": {"notes": ["Charges from +2 to −2 were calculated, in a supercell of 96 atoms whose images lie 9.7 Å apart. There, at one mean-value k-point, away from Γ, VASP relaxed 15 defect structures with PBEsol, and then, with r²SCAN, the best at each charge that the defect held. A relaxation stops, often at its first step in the second functional, once it is predicted to gain under 4 meV more in the first or 8 meV in the second, and that gain is counted. One that runs out of steps may have up to 50 meV left. The size correction (after Kumagai and Oba) uses a static permittivity of 7.7 to 11.2 by axis. Of two sites it is on the one that is lowest at a charge of −2, by 0.18 eV in PBEsol. Its other charges were started only there, and on another site its levels may differ.", "As the Fermi level rises through the gap, the defect's charge goes from +1 to 0, then −1, then −2. (+1/0) lies 0.90 eV above the valence-band top and 3.80 eV below the conduction-band bottom. (0/−1) lies 2.58 eV above the valence-band top and 2.12 eV below the conduction-band bottom. (−1/−2) lies 3.36 eV above the valence-band top and 1.34 eV below the conduction-band bottom.", "Counting from the valence-band top, the study from r²SCAN's energies, in the same gap, has (+2/+1) at 0.06 eV; (+1/0) at 0.98 eV; (0/−1) unsettled at 2.58 eV; (−1/−2) at 3.55 eV. That study's energy at a charge of −1 isn't plain r²SCAN's, whose self-interaction tends to spread a carrier. The trapped hole's energy is taken from its orbital, as calculated in the same structure without that carrier.", "At a charge of −2, it has 1 B at 1.51 Å and 6 Li at 2.14 to 2.28 Å, where N had 1 B at 1.34 Å and 6 Li at 2.01 to 2.43 Å. At a charge of −1, with one unpaired electron and 66% of the atoms' spin on one B and one N, it has 1 B at 1.53 Å and 5 Li at 2.18 to 2.25 Å, where N had 1 B at 1.34 Å and 5 Li at 2.01 to 2.17 Å. At a charge of 0, with two unpaired electrons and 51% of the atoms' spin on one B, it has 1 B at 1.57 Å and 5 Li at 2.23 to 2.29 Å, where N had 1 B at 1.34 Å and 5 Li at 2.01 to 2.17 Å. At a charge of +1, with one unpaired electron and 54% of the atoms' spin on one B, it has 1 B at 1.59 Å and 5 Li at 2.27 to 2.36 Å, where N had 1 B at 1.34 Å and 5 Li at 2.01 to 2.43 Å, and lies 0.3 Å off the site.", "At a charge of +2, HSE06 leaves a force of 1.0 eV/Å, net of any in the perfect cell, on an atom of a localised state that misses being stable by 0.21 eV, so that state might gain up to some tenths of an eV by relaxing. With self-interaction taken out, the study in r²SCAN traps a hole 3.55 eV from the valence-band top, at a charge of −1. Methods can differ by half an eV or more on such a carrier, even on one structure.", "HSE06 often makes so wide a gap too narrow, by a few tenths of an eV or, in the widest, by over 2 eV, so levels may lie further from one edge or both than is given, and one just inside the true gap may be missed."]}, "run_times": {"this_property": ["Our DFT code, r²SCAN single point (24 atoms, 48 k-points): 10 s on 4 vCPUs (Intel Xeon).", "Our DFT code, HSE06 single point with band energies (24 atoms, 24 k-points, bands at 3 k-points): 40 s on 16 vCPUs (AMD EPYC).", "Our DFT code, r²SCAN single point with band energies (24 atoms, 90 k-points, bands at 4 k-points): 18 s on 4 vCPUs (AMD EPYC).", "Our DFT code, r²SCAN DFPT Γ-point phonons, permittivity and Born charges with their ground state (24 atoms, 48 k-points, further k-points of its own for the field's response): 36 s on 16 vCPUs (AMD EPYC).", "pydefect, finite-size charge corrections, 27 runs: 2 to 3 s each on 4 vCPUs, summing to 63 s.", "Its runs, timed or not, include those on the perfect crystal, and the semilocal search for the defect's structures."]}}